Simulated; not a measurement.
{"series": "Ions by the loss of Cp from TiCpMeₙ, in the gas", "what_changes": "the number of Me ligands, n", "about": "These values are gathered from the members' own records, and the series may have further members that aren't given here. A pair of members is compared in the methods that have both. The methods disagree on it if two put it in opposite orders, each by more than any stated margin, and it's otherwise too close to tell if one is within that margin. Signs are counted likewise. A percentage is null where the mean size is within the margin. Agreement between methods doesn't show that they're right.", "quantities": [{"quantity": "the threshold at 0 K of dissociative attachment, with the electron on what is lost, in eV", "methods_and_checks": ["A threshold is the least energy that an electron has to bring for the parts at rest, with no barrier or resonance calculated, and a negative one means that the step gives out energy. Single points in PySCF, in a triple-zeta basis with diffuse functions (quadruple zeta for CCSD(T)), on ωB97X-D3(BJ) structures, with a shared spin–orbit shift and, unless the value is vertical, zero-point energy. A member may never have been made. Each ion has the lowest form that any start reached. Other isomers weren't searched for, and may lie lower. Thresholds of attachment aren't checked against measurements."], "members": [{"member": "e⁻ + TiCp → Ti + Cp⁻", "note": "The methods disagree on the spin of Ti: the quintet is lower in r²SCAN-D4, by up to 0.37 eV. The relaxed Ti is taken as the triplet in every method. The doublet of TiCp lies too close to its quartet to be sure of its spin.", "ωB97M-V": 1.6, "PBE0-D3(BJ)": 2.06, "r²SCAN-D4": 2.38, "B2GP-PLYP-D3(BJ)": 1.66, "CCSD(T)": 1.79}, {"member": "e⁻ + TiCpMe → TiMe + Cp⁻", "ωB97M-V": 2.54, "PBE0-D3(BJ)": 2.48, "r²SCAN-D4": 2.41, "B2GP-PLYP-D3(BJ)": 2.61, "CCSD(T)": 2.84}, {"member": "e⁻ + TiCpMe2 → TiMe2 + Cp⁻", "ωB97M-V": 2.32, "PBE0-D3(BJ)": 2.31, "r²SCAN-D4": 2.3, "B2GP-PLYP-D3(BJ)": 2.42, "CCSD(T)": 2.63}, {"member": "e⁻ + TiCpMe3 → TiMe3 + Cp⁻", "ωB97M-V": 1.87, "PBE0-D3(BJ)": 1.92, "r²SCAN-D4": 2.04, "B2GP-PLYP-D3(BJ)": 2.19}], "agreement": {"margin": 0.05, "all methods": {"on_each_member's_sign": {"agree": 4, "disagree": 0}, "on_each_pair's_order": {"agree": 3, "disagree": 2, "too_close_to_tell": 1}}, "PBE0-D3(BJ) against ωB97M-V": {"on_each_member's_sign": {"agree": 4, "disagree": 0}, "on_each_pair's_order": {"agree": 5, "disagree": 1}, "mean_difference": 0.11, "mean_absolute_difference_as_percent_of_the_mean_size": 7.0, "mean_absolute_difference_in_changes_between_members_as_percent_of_their_mean_size": 49.5}, "r²SCAN-D4 against ωB97M-V": {"on_each_member's_sign": {"agree": 4, "disagree": 0}, "on_each_pair's_order": {"agree": 3, "disagree": 2, "too_close_to_tell": 1}, "mean_difference": 0.2, "mean_absolute_difference_as_percent_of_the_mean_size": 13.2, "mean_absolute_difference_in_changes_between_members_as_percent_of_their_mean_size": 89.3}, "B2GP-PLYP-D3(BJ) against ωB97M-V": {"on_each_member's_sign": {"agree": 4, "disagree": 0}, "on_each_pair's_order": {"agree": 6, "disagree": 0}, "mean_difference": 0.137, "mean_absolute_difference_as_percent_of_the_mean_size": 6.6, "mean_absolute_difference_in_changes_between_members_as_percent_of_their_mean_size": 24.8}, "CCSD(T) against ωB97M-V": {"on_each_member's_sign": {"agree": 3, "disagree": 0}, "on_each_pair's_order": {"agree": 3, "disagree": 0}, "mean_difference": 0.267, "mean_absolute_difference_as_percent_of_the_mean_size": 12.4, "mean_absolute_difference_in_changes_between_members_as_percent_of_their_mean_size": 12.8}}}, {"quantity": "the threshold at 0 K of dissociative ionisation, in eV", "methods_and_checks": ["A threshold is the least energy that an electron has to bring for the parts at rest, with no barrier or resonance calculated, and a negative one means that the step gives out energy. Single points in PySCF, in a triple-zeta basis with diffuse functions (quadruple zeta for CCSD(T)), on ωB97X-D3(BJ) structures, with a shared spin–orbit shift and, unless the value is vertical, zero-point energy. A member may never have been made. Each ion has the lowest form that any start reached. Other isomers weren't searched for, and may lie lower. The check that follows covers only the members that are marked as within it. On 16 measured thresholds of dissociative ionisation (of halomethanes, three hydrides and three carbonyls), ωB97M-V is off by a mean of 0.25 eV (2.1%), which passes the limit of 3% that was set beforehand, as do its trends."], "members": [{"member": "e⁻ + TiCp → Ti⁺ + Cp + 2 e⁻", "note": "ωB97M-V is 0.70 eV from CCSD(T) for this value, so the main value is unsure. The doublet of TiCp lies too close to its quartet to be sure of its spin.", "ωB97M-V": 9.98, "PBE0-D3(BJ)": 10.2, "r²SCAN-D4": 10.18, "B2GP-PLYP-D3(BJ)": 10.31, "CCSD(T)": 10.68}, {"member": "e⁻ + TiCpMe → TiMe⁺ + Cp + 2 e⁻", "note": "ωB97M-V is 0.45 eV from CCSD(T) for this value, so the main value is unsure.", "ωB97M-V": 10.59, "PBE0-D3(BJ)": 10.65, "r²SCAN-D4": 10.69, "B2GP-PLYP-D3(BJ)": 10.76, "CCSD(T)": 11.04}, {"member": "e⁻ + TiCpMe2 → TiMe2⁺ + Cp + 2 e⁻", "note": "ωB97M-V is 0.40 eV from CCSD(T) for this value, so the main value is unsure.", "ωB97M-V": 10.76, "PBE0-D3(BJ)": 10.72, "r²SCAN-D4": 10.69, "B2GP-PLYP-D3(BJ)": 10.96, "CCSD(T)": 11.16}, {"member": "e⁻ + TiCpMe3 → TiMe3⁺ + Cp + 2 e⁻", "ωB97M-V": 10.65, "PBE0-D3(BJ)": 10.56, "r²SCAN-D4": 10.49, "B2GP-PLYP-D3(BJ)": 10.89}], "agreement": {"margin": 0.05, "all methods": {"on_each_member's_sign": {"agree": 4, "disagree": 0}, "on_each_pair's_order": {"agree": 4, "disagree": 1, "too_close_to_tell": 1}}, "PBE0-D3(BJ) against ωB97M-V": {"on_each_member's_sign": {"agree": 4, "disagree": 0}, "on_each_pair's_order": {"agree": 5, "disagree": 1}, "mean_difference": 0.0375, "mean_absolute_difference_as_percent_of_the_mean_size": 1.0, "mean_absolute_difference_in_changes_between_members_as_percent_of_their_mean_size": 42.9}, "r²SCAN-D4 against ωB97M-V": {"on_each_member's_sign": {"agree": 4, "disagree": 0}, "on_each_pair's_order": {"agree": 4, "disagree": 1, "too_close_to_tell": 1}, "mean_difference": 0.0175, "mean_absolute_difference_as_percent_of_the_mean_size": 1.3, "mean_absolute_difference_in_changes_between_members_as_percent_of_their_mean_size": 52.1}, "B2GP-PLYP-D3(BJ) against ωB97M-V": {"on_each_member's_sign": {"agree": 4, "disagree": 0}, "on_each_pair's_order": {"agree": 6, "disagree": 0}, "mean_difference": 0.235, "mean_absolute_difference_as_percent_of_the_mean_size": 2.2, "mean_absolute_difference_in_changes_between_members_as_percent_of_their_mean_size": 21.7}, "CCSD(T) against ωB97M-V": {"on_each_member's_sign": {"agree": 3, "disagree": 0}, "on_each_pair's_order": {"agree": 3, "disagree": 0}, "mean_difference": 0.517, "mean_absolute_difference_as_percent_of_the_mean_size": 4.9, "mean_absolute_difference_in_changes_between_members_as_percent_of_their_mean_size": 38.5}}}, {"quantity": "the threshold at 0 K of dissociative attachment, with the electron on what remains, in eV", "methods_and_checks": ["A threshold is the least energy that an electron has to bring for the parts at rest, with no barrier or resonance calculated, and a negative one means that the step gives out energy. Single points in PySCF, in a triple-zeta basis with diffuse functions (quadruple zeta for CCSD(T)), on ωB97X-D3(BJ) structures, with a shared spin–orbit shift and, unless the value is vertical, zero-point energy. A member may never have been made. Each ion has the lowest form that any start reached. Other isomers weren't searched for, and may lie lower. Thresholds of attachment aren't checked against measurements."], "members": [{"member": "e⁻ + TiCp → Ti⁻ + Cp", "note": "ωB97M-V is 0.37 eV from CCSD(T) for this value, so the main value is unsure. The doublet of TiCp lies too close to its quartet to be sure of its spin.", "ωB97M-V": 3.33, "PBE0-D3(BJ)": 3.4, "r²SCAN-D4": 3.24, "B2GP-PLYP-D3(BJ)": 3.61, "CCSD(T)": 3.7}, {"member": "e⁻ + TiCpMe → TiMe⁻ + Cp", "ωB97M-V": 3.58, "PBE0-D3(BJ)": 3.62, "r²SCAN-D4": 3.56, "B2GP-PLYP-D3(BJ)": 3.75, "CCSD(T)": 3.76}, {"member": "e⁻ + TiCpMe2 → TiMe2⁻ + Cp", "note": "In ωB97M-V, TiMe2⁻ is a mixture of spins (⟨S²⟩ is 1.05, against 0.75 for a pure doublet), and no energy is corrected for that.", "ωB97M-V": 3.58, "PBE0-D3(BJ)": 3.58, "r²SCAN-D4": 3.54, "B2GP-PLYP-D3(BJ)": 3.85, "CCSD(T)": 3.8}, {"member": "e⁻ + TiCpMe3 → TiMe3⁻ + Cp", "note": "The singlet of TiMe3⁻ lies too close to its triplet to be sure of its spin.", "ωB97M-V": 3.13, "PBE0-D3(BJ)": 3.18, "r²SCAN-D4": 3.34, "B2GP-PLYP-D3(BJ)": 3.58}], "agreement": {"margin": 0.05, "all methods": {"on_each_member's_sign": {"agree": 4, "disagree": 0}, "on_each_pair's_order": {"agree": 4, "disagree": 1, "too_close_to_tell": 1}}, "PBE0-D3(BJ) against ωB97M-V": {"on_each_member's_sign": {"agree": 4, "disagree": 0}, "on_each_pair's_order": {"agree": 5, "disagree": 0, "too_close_to_tell": 1}, "mean_difference": 0.04, "mean_absolute_difference_as_percent_of_the_mean_size": 1.2, "mean_absolute_difference_in_changes_between_members_as_percent_of_their_mean_size": 13.7}, "r²SCAN-D4 against ωB97M-V": {"on_each_member's_sign": {"agree": 4, "disagree": 0}, "on_each_pair's_order": {"agree": 4, "disagree": 1, "too_close_to_tell": 1}, "mean_difference": 0.015, "mean_absolute_difference_as_percent_of_the_mean_size": 2.6, "mean_absolute_difference_in_changes_between_members_as_percent_of_their_mean_size": 57.5}, "B2GP-PLYP-D3(BJ) against ωB97M-V": {"on_each_member's_sign": {"agree": 4, "disagree": 0}, "on_each_pair's_order": {"agree": 4, "disagree": 0, "too_close_to_tell": 2}, "mean_difference": 0.292, "mean_absolute_difference_as_percent_of_the_mean_size": 8.6, "mean_absolute_difference_in_changes_between_members_as_percent_of_their_mean_size": 53.1}, "CCSD(T) against ωB97M-V": {"on_each_member's_sign": {"agree": 3, "disagree": 0}, "on_each_pair's_order": {"agree": 2, "disagree": 0, "too_close_to_tell": 1}, "mean_difference": 0.257, "mean_absolute_difference_as_percent_of_the_mean_size": 7.3, "mean_absolute_difference_in_changes_between_members_as_percent_of_their_mean_size": 76.0}}}]}